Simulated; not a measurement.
{"formula": "Ba2ZrO4", "space_group": "I4/mmm", "property": "phonon spectrum", "method": {"name": "harmonic phonons by finite displacements in r²SCAN", "program": "The DFT code for the forces and phonopy 4.13 for the interpolation, with our own scripts for the force constants and sums", "known_error": "In our tests of r²SCAN on insulators without moments, the highest optical frequency at Γ, without any longitudinal shift, was typically 1.3% from the measured one (91 crystals) and the entropy at 298 K 1.2% (62), with nine in ten within about 6 and 4%, but one soft polar mode was 30% too low."}, "notes": ["The force constants are from frozen waves at 14 distinct wavevectors, on a superlattice that is at least 22 Å across.", "The LO–TO splitting is from Born charges and ε∞ found by perturbation theory with r²SCAN.", "The optical frequencies at Γ are without the shift of the longitudinal modes.", "The sums over the modes are given whether or not the crystal survives to each temperature, and leave out anharmonicity and thermal expansion.", "An instability between the calculated wavevectors could be missed, as could a weak one to a uniform strain.", "The Debye temperature is that of a Debye spectrum with the same mean frequency, and can lie far from the usual one, which rests on the sound waves.", "The dispersion's lines are in the reciprocal axes of the conventional cell, and run from Γ up to the wave that doubles the primitive cell. A point with * is interpolated, which is least sure for the lowest branches, and can make a real mode imaginary. At ζ = 0 the longitudinal modes have their shift for that direction.", "Wavevectors q are in the reciprocal axes of the conventional cell.", "The remaining notes are on the crystal's structure and ground state.", "The gap in r²SCAN is typically 20 to 30% too narrow, by our tests."], "values": {"has_imaginary_modes": false, "highest_frequency_cm-1": 777, "optical_frequencies_at_gamma_cm-1": [83, 83, 102, 102, 150, 154, 173, 173, 215, 215, 221, 221, 252, 316, 426, 510, 510, 533], "highest_longitudinal_frequency_at_gamma_cm-1": 643, "frequencies_at_zone_boundary_cm-1": {"q = (1/2, 1/2, 0)": [46, 72, 74, 85, 102, 107, 115, 122, 160, 168, 206, 211, 330, 333, 341, 344, 386, 398, 460, 562, 777], "q = (0, 0, 1)": [51, 51, 70, 70, 102, 102, 115, 132, 157, 191, 191, 200, 200, 221, 221, 250, 384, 510, 510, 536, 594], "q = (1/2, 0, 1/2)": [73, 75, 78, 96, 105, 116, 127, 152, 174, 194, 225, 228, 232, 280, 301, 370, 378, 453, 475, 496, 727]}, "dispersion_cm-1": {"(ζ, 0, 0)": {"ζ = 0": [0, 0, 0, 83, 83, 102, 145, 150, 154, 173, 182, 215, 215, 221, 252, 316, 379, 426, 510, 533, 643], "ζ = 1/4*": [54, 57, 81, 81, 94, 115, 124, 136, 184, 189, 208, 209, 223, 249, 287, 330, 390, 425, 503, 505, 699], "ζ = 1/2*": [70, 76, 78, 99, 101, 128, 130, 135, 175, 194, 227, 230, 237, 279, 297, 364, 393, 434, 483, 496, 727], "ζ = 3/4*": [65, 71, 72, 82, 114, 117, 124, 128, 180, 183, 193, 214, 219, 251, 287, 325, 380, 486, 487, 504, 689], "ζ = 1": [51, 51, 70, 70, 102, 102, 115, 132, 157, 191, 191, 200, 200, 221, 221, 250, 384, 510, 510, 536, 594]}, "(ζ, ζ, 0)": {"ζ = 0": [0, 0, 0, 83, 83, 102, 145, 150, 154, 173, 182, 215, 215, 221, 252, 316, 379, 426, 510, 533, 643], "ζ = 1/8*": [38, 45, 71, 80, 85, 115, 123, 145, 178, 183, 187, 214, 224, 233, 282, 320, 384, 425, 513, 519, 677], "ζ = 1/4*": [64, 67, 82, 84, 89, 123, 130, 143, 162, 178, 210, 226, 266, 272, 315, 327, 389, 419, 485, 539, 729], "ζ = 3/8*": [70, 72, 77, 87, 96, 117, 124, 142, 159, 162, 214, 217, 312, 313, 333, 337, 390, 407, 467, 556, 765], "ζ = 1/2": [46, 72, 74, 85, 102, 107, 115, 122, 160, 168, 206, 211, 330, 333, 341, 344, 386, 398, 460, 562, 777]}, "(0, 0, ζ)": {"ζ = 0": [0, 0, 0, 83, 83, 102, 102, 150, 173, 173, 184, 215, 215, 221, 221, 252, 405, 510, 510, 533, 600], "ζ = 1/4*": [17, 17, 36, 81, 81, 105, 105, 148, 174, 174, 182, 213, 213, 221, 221, 252, 402, 510, 510, 532, 601], "ζ = 1/2*": [32, 32, 69, 78, 78, 108, 108, 143, 176, 180, 180, 209, 209, 221, 221, 251, 395, 510, 510, 533, 601], "ζ = 3/4*": [45, 45, 73, 73, 99, 105, 105, 136, 165, 187, 187, 203, 203, 221, 221, 250, 387, 510, 510, 535, 597], "ζ = 1": [51, 51, 70, 70, 102, 102, 115, 132, 157, 191, 191, 200, 200, 221, 221, 250, 384, 510, 510, 536, 594]}}, "density_of_states": {"bin_width_cm-1": 40, "percent_of_modes": [0, 13, 14, 12, 9, 12, 4, 6, 5, 6, 2, 5, 4, 3, 0, 0, 0, 1, 2, 1]}, "mean_frequency_cm-1": 252, "mean_frequency_by_element_cm-1": {"Ba": 100, "Zr": 232, "O": 333}, "debye_temperature_of_the_mean_frequency_K": 483, "widest_gap_cm-1": 32, "branch_groups": [{"branches": 20, "range_cm-1": [0, 562], "kinetic_energy_percent": {"O": 55, "Ba": 30, "Zr": 15}}, {"branches": 1, "range_cm-1": [594, 777], "kinetic_energy_percent": {"O": 97}}], "zero_point_energy_meV_per_atom": 46.8, "vibrational_free_energy_meV_per_atom": {"50 K": 46, "100 K": 43, "200 K": 28, "298 K": 3, "600 K": -112, "1000 K": -322}, "vibrational_entropy_J_per_K_mol_atoms": {"50 K": 2.9, "100 K": 9.1, "200 K": 20.0, "298 K": 28.0, "600 K": 44.0, "1000 K": 56.4}, "isochoric_heat_capacity_J_per_K_mol_atoms": {"50 K": 5.9, "100 K": 12.3, "200 K": 18.7, "298 K": 21.4, "600 K": 23.9, "1000 K": 24.6}, "isochoric_specific_heat_at_298_K_J_per_g_K": 0.349, "mean_on_site_force_constant_N_per_m": {"Ba": 98, "Zr": 347, "O": 133}, "rms_displacement_along_one_axis_at_298_K_Å": {"Ba": 0.087, "Zr": 0.061, "O": 0.109}, "rms_displacement_along_one_axis_at_0_K_Å": {"Ba": 0.037, "Zr": 0.032, "O": 0.066}, "rms_displacement_by_axis_at_298_K_Å": {"Ba": {"c": 0.074, "perpendicular to c": 0.093}, "Zr": {"c": 0.07, "perpendicular to c": 0.057}, "O": {"c": 0.1, "perpendicular to c": 0.113}}}, "structure": {"cell": {"a": 4.196, "c": 13.475}, "sites": [["Ba", "4e", 0, 0, 0.3526], ["Zr", "2a", 0, 0, 0], ["O", "4c", 0, 0.5, 0], ["O", "4e", 0, 0, 0.1572]], "relaxed_in": "r²SCAN", "starting_structure": "a calculated one from the Materials Project"}, "ground_state": {"method": "r²SCAN", "program": "dft", "energy_above_hull_meV_per_atom": 0, "magnetic_order": "none"}, "notes_on_the_results": {"notes": ["The zone's boundary is listed only where a wave doubles the cell. The softest mode there has 67% of its kinetic energy on O and 33% on Ba, and moves the atoms mostly perpendicular to c. O moves furthest."]}, "run_times": {"this_property": ["r²SCAN single point, 41 runs: from 7 s (7 atoms, 72 k-points) to 57 s (21 atoms, 24 k-points) on 4 vCPUs, summing to 21 min.", "r²SCAN single point, 46 runs (42 atoms, 12 k-points): 12 to 48 s each on 16 vCPUs, summing to 19 min.", "r²SCAN DFPT permittivity and Born charges with their ground state (7 atoms, 72 k-points, 72-point k-mesh for the field's response in a reduced basis): 43 s on 4 vCPUs (AMD EPYC).", "phonopy, phonon spectrum and thermal properties from given force constants (7 atoms): 2 s on 4 vCPUs (AMD EPYC).", "phonopy, phonon density of states from given force constants (7 atoms): 2 s on 4 vCPUs (AMD EPYC).", "phonopy, phonon dispersion from given force constants (7 atoms): 1 s on 4 vCPUs (AMD EPYC).", "Together these used 6.6 vCPU-hours."]}}